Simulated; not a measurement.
{"material": "amorphous SiO₂/largely crystalline HfO₂ with an oxide layer of 75% Al and 25% Ca", "family": "dipole layers between amorphous silica and largely crystalline hafnia", "design": {"dopant": "Ca", "codopant": "Al", "share": 75}, "added_cations_1e14_per_cm2": {"Al": 5.44, "Ca": 1.81}, "method": "Learned potentials made this structure. NEP89 quenched the two films, and PET-MAD relaxed them, and then, with every mass set to 25 u, melted the middle of the stack at 5000 K, held it at 3200 K for 4.5 ps, cooled it to 1400 K in 9 ps and then to 100 K, and relaxed it. r²SCAN at 500 eV (PAW, Γ point, dipole correction) then relaxed it for up to 12 steps, towards 0.12 eV/Å. Atoms tagged 0 stayed where the potentials put them, and those tagged 2 moved as one body. The undoped stacks' and crystalline oxides' values were calculated beforehand in the DFT code, with the same PAW files. A threshold shift is the vacuum step of a blank, which is the same stack with a layer of HfO₂, less this stack's.", "check_against_measurements": "This method missed its check: for six elements, differences between mean shifts were 0.32 V off, where 0.25 was allowed and predicting no change gives 0.44. That supports a large change's direction, and not its size. The other quantities are unchecked. Measured with Al alone, in other stacks: +40 mV for each 10¹⁴/cm² (Suarez-Segovia et al., IEEE Electron Device Letters), and +0.12 V for 0.56 nm of its oxide (Zheng et al., IEEE Transactions on Electron Devices, 2022). No measured shift was compared for Ca.", "limits": "There is no silicon channel, gate metal or fixed charge, and the layer was put at the interface by hand. The potentials have no explicit long-range electrostatics. PET-MAD's energies favour large dipoles more than r²SCAN's do, so it probably exaggerates differences between layers. The slab's free faces can set its gap. The melt's height is fixed by an assumed volume for each oxide, which the added thickness mostly repeats.", "note": "This is one small glass. Its step scatters from glass to glass by 0.6 to 1.2 V, depending on the layer, so only the mean of many is a prediction. A state's shares are as the DFT code divides it among the atoms, and another division would give other shares.", "zero_of_the_shifts": "The blank only adds HfO₂ to HfO₂, which should shift nothing, yet its vacuum step lies 0.26 ± 0.05 V from that of the stack with no layer, for an unknown cause. So the zero of these shifts is unsure by about that much, and those from the blank were mostly more negative than the measured ones. This layer's mean shift is negative from the blank and positive from the stack with no layer, so the calculation doesn't show which way it moves a threshold.", "threshold_shift_of_all_cells_V": {"mean": -0.211, "standard_error": 0.076, "cells": 126, "mean_from_the_stack_with_no_layer": 0.06}, "r2SCAN": {"vacuum_step_hafnia_less_silica_eV": -1.561, "slab_gap_eV": 3.626, "highest_filled_state_shares": {"O": 0.95, "Si": 0.04, "Hf": 0.0, "Al": 0.0, "Ca": 0.01}, "lowest_empty_state_shares": {"O": 0.41, "Si": 0.0, "Hf": 0.59, "Al": 0.0, "Ca": 0.0}, "threshold_shift_V": 1.014, "largest_force_left_eV_per_angstrom": 0.081, "dopants": {"Al": {"effective_coordination_number": 3.87, "oxygen_bond_angstrom": 1.75, "share_of_its_oxygens_on_Si": 0.28, "share_of_its_oxygens_on_Hf": 0.61}, "Ca": {"effective_coordination_number": 3.98, "oxygen_bond_angstrom": 2.325, "share_of_its_oxygens_on_Si": 0.5, "share_of_its_oxygens_on_Hf": 0.38}}, "Si_O_Si_bridges": 45, "oxygens_on_one_Si": 6, "O_O_bonds": 0}, "structure_from_the_learned_potentials": {"cell_angstrom": [10.5, 10.5, 29.0], "elements": "O O Si Si O O O O O Si O O O Si Si Si O O Si O Si O O Si O Si O Si O O O O O O O Si Si O Si O Si Si Si O O O Si Si O Si O O O O Si O O Si O O O O O O Si O O O O O Si O Hf O O O O Hf Hf Hf O O O O O Hf O Hf O Hf O O O O Hf Hf O O Hf O O O Hf Hf Hf O O O O Hf O O Hf O O Hf Hf O O O O O O O O Hf O Hf O O O O Hf O O O Hf Hf O Hf O O Hf O O Al Al O O O Ca Al O O Al Al O O O O O Ca Al", "tags": "0101110001010011111010110011101101100000001000010100000110111011010100112212122211112121211122221212111212221122211211221221111211121221222112121111111111111111111", "positions_angstrom": [[4.548, 9.423, 6.48], [9.888, 3.455, 9.547], [1.286, 8.733, 9.089], [0.631, 2.505, 10.008], [4.6, 2.253, 14.746], [3.566, 0.412, 10.569], [8.358, 1.677, 8.65], [8.595, 7.397, 7.944], [8.01, 4.345, 7.756], [4.12, 6.826, 10.423], [7.079, 8.586, 5.991], [0.342, 1.449, 11.236], [4.397, 6.359, 8.867], [4.321, 5.8, 7.371], [5.789, 8.37, 12.37], [3.264, 9.621, 11.518], [8.869, 8.572, 10.219], [8.244, 4.503, 12.321], [9.234, 5.756, 11.951], [0.946, 1.65, 8.632], [9.37, 7.269, 9.377], [2.76, 8.645, 8.402], [5.946, 1.25, 9.887], [4.521, 3.669, 13.952], [8.089, 6.135, 5.764], [7.242, 4.876, 6.411], [7.116, 9.279, 12.07], [4.38, 1.678, 9.927], [4.512, 9.396, 12.528], [6.336, 0.711, 5.508], [5.506, 7.335, 11.115], [3.428, 5.536, 11.102], [6.229, 2.314, 7.548], [3.131, 8.128, 10.792], [3.228, 3.667, 12.939], [0.662, 1.818, 7.022], [0.393, 9.435, 6.415], [3.767, 2.085, 8.482], [6.037, 2.273, 5.95], [2.039, 2.406, 6.446], [8.977, 3.139, 8.219], [6.831, 1.205, 8.548], [0.596, 10.418, 11.668], [0.237, 0.528, 6.116], [6.647, 10.227, 7.927], [4.456, 2.57, 5.809], [3.451, 2.866, 7.065], [8.609, 8.715, 11.811], [1.895, 8.942, 5.973], [3.146, 3.961, 11.355], [9.952, 2.892, 6.937], [6.951, 3.549, 5.439], [3.434, 4.455, 7.347], [9.718, 8.455, 5.821], [8.378, 7.651, 6.356], [4.34, 3.039, 10.764], [1.798, 3.474, 10.581], [3.227, 8.516, 6.828], [9.777, 9.757, 12.323], [0.069, 5.628, 12.793], [1.983, 10.043, 12.555], [3.613, 6.975, 6.5], [5.93, 3.836, 13.174], [5.911, 7.586, 13.727], [6.135, 9.835, 6.43], [9.081, 5.982, 10.32], [0.512, 7.299, 9.266], [8.661, 7.259, 12.544], [0.296, 9.447, 8.028], [5.799, 5.492, 6.805], [7.448, 4.086, 13.688], [1.156, 9.671, 10.358], [1.448, 0.15, 22.032], [5.283, 8.904, 21.552], [1.098, 7.194, 19.854], [0.08, 0.154, 23.504], [8.911, 5.351, 17.751], [9.285, 1.9, 23.132], [1.448, 7.15, 22.03], [9.285, 8.898, 23.134], [9.072, 7.182, 19.482], [1.181, 3.605, 19.835], [3.921, 0.2, 19.736], [10.359, 1.445, 15.095], [5.328, 7.153, 23.51], [7.55, 7.092, 17.963], [8.14, 0.15, 23.56], [5.042, 5.415, 19.452], [2.56, 1.9, 21.748], [10.234, 5.478, 19.376], [3.907, 3.666, 19.601], [6.481, 1.935, 17.947], [0.081, 7.153, 23.505], [8.14, 3.65, 23.559], [4.033, 8.899, 23.136], [6.697, 7.15, 22.037], [7.612, 5.389, 14.657], [0.033, 5.406, 21.547], [2.51, 0.085, 18.301], [7.808, 1.9, 21.748], [6.392, 7.144, 19.823], [1.199, 8.954, 17.947], [7.713, 3.674, 18.272], [1.448, 3.65, 22.031], [5.083, 8.9, 19.43], [8.14, 7.149, 23.561], [5.329, 0.152, 23.509], [7.809, 5.401, 21.747], [10.461, 8.543, 15.125], [5.104, 1.911, 19.46], [7.811, 8.899, 21.748], [5.329, 3.652, 23.511], [4.032, 5.4, 23.137], [3.726, 5.36, 17.728], [1.2, 5.437, 17.972], [4.033, 1.899, 23.137], [7.656, 0.182, 18.11], [1.096, 1.802, 17.919], [0.034, 8.904, 21.548], [5.282, 5.405, 21.553], [3.876, 7.126, 19.583], [0.08, 3.651, 23.503], [2.888, 3.651, 23.559], [6.469, 5.266, 18.048], [9.128, 0.263, 19.526], [10.279, 1.928, 19.453], [6.446, 3.6, 19.934], [6.698, 0.149, 22.037], [6.521, 8.988, 18.006], [9.148, 3.634, 19.675], [1.164, 0.163, 19.897], [2.888, 0.15, 23.559], [2.428, 7.253, 18.125], [0.033, 1.905, 21.546], [2.562, 8.9, 21.744], [3.692, 8.986, 17.915], [9.284, 5.4, 23.133], [6.696, 3.65, 22.037], [5.282, 1.905, 21.553], [2.422, 3.769, 18.18], [2.253, 3.158, 16.142], [2.887, 7.15, 23.558], [10.274, 8.897, 19.407], [2.56, 5.4, 21.746], [2.45, 0.528, 16.053], [6.72, 6.849, 15.028], [9.062, 9.07, 15.962], [6.431, 0.194, 19.884], [8.094, 0.084, 15.982], [5.658, 6.928, 16.399], [2.039, 9.023, 14.909], [8.749, 1.702, 15.61], [7.955, 2.848, 14.599], [9.045, 9.002, 17.755], [1.117, 1.786, 16.118], [4.153, 6.106, 16.115], [8.927, 2.135, 17.454], [3.777, 1.873, 17.802], [8.077, 7.587, 15.908], [4.36, 4.904, 14.947], [2.735, 7.163, 16.092], [9.914, 6.347, 14.79], [3.595, 1.933, 16.044]]}, "structure_after_r2SCAN": {"cell_angstrom": [10.5, 10.5, 29.0], "elements": "O O Si Si O O O O O Si O O O Si Si Si O O Si O Si O O Si O Si O Si O O O O O O O Si Si O Si O Si Si Si O O O Si Si O Si O O O O Si O O Si O O O O O O Si O O O O O Si O Hf O O O O Hf Hf Hf O O O O O Hf O Hf O Hf O O O O Hf Hf O O Hf O O O Hf Hf Hf O O O O Hf O O Hf O O Hf Hf O O O O O O O O Hf O Hf O O O O Hf O O O Hf Hf O Hf O O Hf O O Al Al O O O Ca Al O O Al Al O O O O O Ca Al", "tags": "0101110001010011111010110011101101100000001000010100000110111011010100112212122211112121211122221212111212221122211211221221111211121221222112121111111111111111111", "positions_angstrom": [[4.548, 9.423, 6.48], [9.878, 3.469, 9.542], [1.286, 8.733, 9.089], [0.636, 2.536, 9.987], [4.531, 2.568, 14.842], [3.504, 0.436, 10.512], [8.358, 1.677, 8.65], [8.595, 7.397, 7.944], [8.01, 4.345, 7.756], [4.117, 6.859, 10.407], [7.079, 8.586, 5.991], [0.36, 1.494, 11.224], [4.397, 6.359, 8.867], [4.321, 5.8, 7.371], [5.77, 8.473, 12.298], [3.227, 9.657, 11.478], [8.872, 8.604, 10.187], [8.142, 4.635, 12.346], [9.187, 5.827, 11.957], [0.946, 1.65, 8.632], [9.369, 7.283, 9.373], [2.76, 8.645, 8.402], [5.933, 1.261, 9.882], [4.382, 3.925, 13.958], [8.089, 6.135, 5.764], [7.242, 4.876, 6.411], [7.104, 9.368, 12.002], [4.368, 1.692, 9.93], [4.51, 9.506, 12.443], [6.336, 0.711, 5.508], [5.501, 7.419, 11.058], [3.45, 5.566, 11.096], [6.229, 2.314, 7.548], [3.1, 8.142, 10.791], [3.12, 3.752, 12.927], [0.662, 1.818, 7.022], [0.393, 9.435, 6.415], [3.767, 2.085, 8.482], [6.037, 2.273, 5.95], [2.039, 2.406, 6.446], [8.977, 3.139, 8.219], [6.831, 1.205, 8.548], [0.586, 10.46, 11.641], [0.237, 0.528, 6.116], [6.647, 10.227, 7.927], [4.456, 2.57, 5.809], [3.451, 2.866, 7.065], [8.59, 8.788, 11.765], [1.895, 8.942, 5.973], [3.122, 3.999, 11.334], [9.952, 2.892, 6.937], [6.951, 3.549, 5.439], [3.434, 4.455, 7.347], [9.718, 8.455, 5.821], [8.378, 7.651, 6.356], [4.31, 3.035, 10.798], [1.792, 3.529, 10.527], [3.227, 8.516, 6.828], [9.757, 9.82, 12.282], [0.001, 5.699, 12.823], [1.962, 10.09, 12.541], [3.613, 6.975, 6.5], [5.78, 4.122, 13.171], [5.857, 7.706, 13.663], [6.135, 9.835, 6.43], [9.063, 6.012, 10.324], [0.512, 7.299, 9.266], [8.634, 7.349, 12.525], [0.296, 9.447, 8.028], [5.799, 5.492, 6.805], [7.304, 4.292, 13.699], [1.152, 9.684, 10.351], [1.187, 0.446, 22.0], [5.021, 9.2, 21.521], [0.862, 7.482, 19.824], [-0.182, 0.45, 23.473], [8.704, 5.623, 17.734], [9.024, 2.195, 23.1], [1.186, 7.446, 21.999], [9.024, 9.194, 23.103], [8.842, 7.472, 19.46], [0.928, 3.904, 19.797], [3.68, 0.491, 19.726], [10.187, 1.689, 15.086], [5.067, 7.449, 23.479], [7.338, 7.363, 17.953], [7.878, 0.445, 23.528], [4.81, 5.696, 19.418], [2.298, 2.196, 21.716], [10.01, 5.758, 19.344], [3.659, 3.956, 19.588], [6.27, 2.208, 17.923], [-0.181, 7.449, 23.474], [7.878, 3.946, 23.527], [3.771, 9.194, 23.104], [6.435, 7.446, 22.005], [7.492, 5.584, 14.683], [-0.229, 5.702, 21.516], [2.292, 0.381, 18.285], [7.546, 2.196, 21.717], [6.147, 7.434, 19.797], [0.991, 9.244, 17.922], [7.493, 3.953, 18.237], [1.186, 3.946, 21.999], [4.855, 9.193, 19.395], [7.878, 7.445, 23.53], [5.067, 0.448, 23.478], [7.547, 5.697, 21.716], [10.268, 8.794, 15.116], [4.882, 2.198, 19.433], [7.549, 9.195, 21.717], [5.067, 3.948, 23.479], [3.77, 5.695, 23.105], [3.525, 5.629, 17.686], [0.985, 5.731, 17.941], [3.771, 2.195, 23.106], [7.438, 0.451, 18.082], [0.889, 2.106, 17.881], [-0.228, 9.2, 21.516], [5.02, 5.701, 21.522], [3.64, 7.407, 19.546], [-0.182, 3.947, 23.472], [2.626, 3.947, 23.527], [6.255, 5.549, 18.035], [8.886, 0.553, 19.504], [10.045, 2.216, 19.408], [6.202, 3.888, 19.896], [6.436, 0.445, 22.006], [6.31, 9.259, 17.983], [8.898, 3.91, 19.654], [0.921, 0.466, 19.861], [2.626, 0.446, 23.528], [2.205, 7.543, 18.096], [-0.229, 2.201, 21.514], [2.3, 9.196, 21.713], [3.482, 9.286, 17.883], [9.023, 5.696, 23.101], [6.435, 3.946, 22.005], [5.02, 2.201, 21.521], [2.2, 4.055, 18.155], [2.092, 3.442, 16.114], [2.625, 7.446, 23.526], [10.055, 9.19, 19.376], [2.298, 5.696, 21.715], [2.277, 0.823, 16.038], [6.572, 7.03, 15.032], [8.864, 9.314, 15.944], [6.19, 0.475, 19.848], [7.896, 0.327, 15.959], [5.463, 7.173, 16.358], [1.846, 9.305, 14.935], [8.575, 1.927, 15.599], [7.75, 3.038, 14.6], [8.843, 9.292, 17.732], [0.95, 2.082, 16.082], [3.944, 6.379, 16.076], [8.729, 2.401, 17.434], [3.57, 2.164, 17.804], [7.899, 7.821, 15.909], [4.134, 5.214, 14.866], [2.529, 7.439, 16.07], [9.778, 6.598, 14.741], [3.432, 2.215, 16.049]]}, "run_times": ["melt and quench of 2 cells with the learned potential PET-MAD, 64 runs (163 atoms): 1,989 to 5,285 s each on 4 vCPUs (AMD EPYC, Intel Xeon).", "r²SCAN relaxation, 127 runs (163 atoms): 100 to 832 s each on 16 vCPUs (AMD EPYC, Intel Xeon).", "HSE06 single point, 4 runs (163 atoms): 403 to 799 s each on 16 vCPUs (AMD EPYC, Intel Xeon)."]}